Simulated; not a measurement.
{"material": "amorphous Sn₇₉W₁₃Ga₈ oxide", "nominal_atomic_percent": {"Ga": 2.59, "O": 67.64, "Sn": 25.57, "W": 4.21}, "how_its_cells_were_made": "The learned potential PET-MAD-S 1.6 cooled 6 melts of about 100 atoms (starting temperature 3200 to 3700 K) at 70 to 81 K/ps, with its pressure corrected to DFT's, to 45% of their starting temperature, and then to 300 K in a few ps. VASP, in r²SCAN+rVV10 without spin, then relaxed each glass's atoms and volume at 0 K. Springs kept the hot anions from pairing. So fast a quench leaves more disorder than a real glass has, and the composition may really crystallise or unmix.", "cell": "Number 5 of 6. One cell's values scatter about the glass's.", "atoms_in_the_cell": {"Ga": 2, "O": 67, "Sn": 26, "W": 4}, "structure": {"method": "A learned potential's quench, last relaxed in r²SCAN+rVV10 by our DFT code.", "cubic_cell_side_angstrom": 10.852, "positions_angstrom": {"Ga": [[0.91, 9.5, 9.56], [8.73, 2.35, 6.68]], "O": [[2.99, 7.5, 0.63], [2.89, 7.6, 3.63], [4.17, 2.85, 0.04], [6.89, 1.69, 0.96], [4.82, 0.93, 8.84], [9.82, 3.26, 5.26], [9.76, 3.52, 7.74], [5.81, 7.02, 6.58], [5.29, 8.95, 4.36], [7.97, 7.94, 4.45], [5.39, 5.67, 0.67], [3.34, 3.04, 5.45], [1.32, 4.22, 6.97], [5.26, 8.32, 1.57], [9.24, 4.8, 2.23], [7.39, 8.57, 10.42], [5.8, 1.98, 5.08], [4.85, 8.62, 9.63], [0.67, 4.45, 9.76], [2.77, 5.03, 1.39], [10.0, 8.67, 9.41], [6.08, 10.26, 6.64], [1.04, 1.47, 6.49], [8.09, 9.73, 1.98], [5.24, 4.73, 5.5], [1.05, 2.98, 3.59], [7.31, 3.5, 6.39], [8.7, 5.96, 10.1], [0.84, 0.01, 4.18], [3.78, 8.61, 6.77], [0.2, 6.65, 7.37], [0.29, 6.48, 0.68], [1.14, 9.71, 7.74], [7.55, 4.99, 4.32], [9.75, 1.3, 2.25], [1.81, 7.81, 9.2], [5.28, 6.45, 3.55], [7.74, 7.04, 1.94], [3.2, 5.35, 9.17], [9.17, 3.07, 10.45], [2.61, 10.41, 9.9], [10.44, 5.91, 4.57], [1.41, 8.75, 5.4], [8.75, 0.51, 10.65], [4.42, 0.4, 0.52], [6.2, 6.04, 9.05], [0.28, 8.47, 2.83], [2.94, 6.23, 6.21], [2.64, 9.76, 2.09], [6.6, 3.49, 9.99], [1.89, 1.69, 0.49], [0.11, 3.3, 1.27], [7.92, 2.51, 3.62], [8.55, 5.93, 7.02], [7.42, 10.53, 4.36], [0.15, 1.23, 9.28], [5.56, 3.56, 2.84], [3.32, 0.06, 4.86], [9.18, 0.56, 6.3], [7.6, 8.61, 7.75], [0.12, 10.07, 0.39], [7.77, 1.62, 8.37], [5.0, 4.04, 7.9], [9.77, 8.89, 6.36], [5.73, 0.41, 2.85], [3.31, 2.08, 2.82], [2.69, 2.47, 8.65]], "Sn": [[9.02, 9.41, 0.18], [3.33, 4.35, 6.84], [10.03, 4.9, 0.28], [1.85, 6.16, 10.38], [2.15, 1.68, 4.75], [8.81, 6.32, 3.56], [0.23, 10.5, 6.17], [5.27, 0.07, 4.86], [9.32, 7.55, 7.94], [4.35, 7.3, 5.15], [3.9, 9.31, 0.4], [9.87, 3.14, 3.26], [7.79, 0.76, 2.64], [4.99, 1.9, 1.76], [6.7, 8.52, 2.97], [4.04, 6.56, 2.04], [6.61, 5.24, 7.18], [2.06, 3.22, 1.8], [5.53, 8.66, 7.84], [10.74, 1.29, 0.4], [1.91, 7.85, 7.16], [0.7, 2.86, 8.34], [7.01, 6.71, 10.85], [4.88, 4.58, 9.86], [10.35, 4.96, 6.31], [7.99, 9.7, 6.04]], "W": [[1.68, 9.16, 3.5], [6.32, 3.63, 4.49], [3.45, 1.26, 9.81], [7.73, 2.1, 10.06]]}}, "density": {"method": "The volume that VASP's r²SCAN+rVV10 gave after the learned potential's quench.", "known_error": "It was 4% from the measured density (root mean square) in 45 oxide glasses and dense films.", "g_per_cm3": 6.54}, "thermal_conductivity": {"method": "Calculated by the harmonic theory of Allen and Feldman, in r²SCAN+rVV10 without spin, by our plane-wave PAW DFT code. That relaxed the cell's atoms again at its volume, to 0.003 eV/Å, and found its force constants by perturbation theory, at 500 eV and Γ. They were interpolated to 4×4×4 wavevectors, with the long-ranged forces of the Born charges. A mode's diffusivity sums its couplings to the others by the heat flux, and we gave that sum's delta function a Gaussian's standard deviation of 1.1 meV, which is four spacings of the lower half of the modes. The modes have Bose–Einstein statistics, and the structure is frozen at every temperature. Anharmonicity, the long free paths of sound waves, any electrons' heat and a film's interfaces are left out.", "known_error": "It usually reads low, and it failed its check on films. For about 55 bulk oxide glasses at room temperature, it gave a median 0.8 of the measured value, and 0.65 to 1.1 for eight in ten. About a quarter of those were measured as diffusivities, which we multiplied by our own heat capacities. For 19 oxide and nitride films the median was 0.8 too, but that range was 0.5 to 1.6, and it predicted the changes between one laboratory's films no better than assuming none. In–Zn and In–Ga–Zn oxides read 0.45 to 0.75, and no oxide of Hf or Zr could be checked. Other temperatures are nearly unchecked, and the cold values can be much lower still, as Si₃N₄'s was at 100 K.", "cautions": ["Some of these results are doubtful; see the notes after them."], "at_300_k_w_per_m_k": 0.743, "along_x_y_and_z_at_300_k_w_per_m_k": [0.804, 0.729, 0.697], "by_temperature_w_per_m_k": {"100 K": 0.411, "150 K": 0.541, "200 K": 0.632, "250 K": 0.697, "300 K": 0.743, "400 K": 0.802, "500 K": 0.835, "600 K": 0.855}, "notes_on_the_results": {"cautions": ["In this cell, some interpolated modes away from Γ are imaginary, and are left out.", "In this cell, halving or doubling the Gaussian changes the value at 100 K by 11%."]}}, "dielectric_response": {"method": "Perturbation theory in r²SCAN+rVV10 by our DFT code, on a shifted 2×2×2 mesh, with the ions' part from the harmonic modes at Γ. One soft mode can dominate that part in a cell.", "known_error": "These weren't themselves checked against measurements. In 356 oxide cells both constants were a median 2% above those of a method in VASP, whose static constant erred by about 25% against measured oxides. That one was 1.6 to 1.8 times too high for five of nine films with much La or Zr, and only 0.4 to 0.6 of the four highest measured constants, those of Nb₂O₅, SrTa₂O₆, LaLuO₃ and a bismuth borate.", "electronic_dielectric_constant": 4.19, "static_dielectric_constant": 15.2, "mean_born_charges_e": {"Ga": 3.41, "O": -2.07, "Sn": 4.2, "W": 5.71}}, "run_times": ["r²SCAN+rVV10 relaxation, perturbation theory with a field and Allen–Feldman sums in our DFT code (99 atoms): 651 s on 16 vCPUs (AMD EPYC)."]}